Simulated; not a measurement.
{"formula": "C6H4KN3O3S", "space_group": "P2_12_12_1", "property": "electric field gradients and quadrupole couplings", "method": {"name": "r²SCAN+rVV10", "program": "dft", "known_error": "In our tests on 74 crystals, 83 quadrupole couplings of various elements lay typically 10% from the measured ones, and within 25% four times in five, though small ones can be far off."}, "notes": ["The gradients are for atoms at rest. Vzz is the tensor's principal value of largest size. A coupling is the size of eQVzz/h, for the isotope's tabulated quadrupole moment Q (Stone, IAEA, INDC(NDS)-0833, 2021). A site's number counts its element's sites in the structure's order.", "Our tests had no ²H, and no ¹⁴N in a molecule. Where water or a CH₃, NH₃ or NH₄ group turns, a measured coupling is an average, and can be far smaller.", "The remaining notes are on the crystal's structure and ground state.", "The gap in r²SCAN+rVV10 is typically 20 to 30% too narrow, by our tests."], "structure": {"cell": {"a": 5.38, "b": 7.858, "c": 19.03}, "sites": [["K", "4a", 0.0093, 0.1745, 0.2321], ["C", "4a", 0.0596, 0.5358, 0.4512], ["C", "4a", 0.0687, 0.0471, 0.9275], ["C", "4a", 0.1023, 0.5866, 0.52], ["C", "4a", 0.1565, 0.9455, 0.0648], ["C", "4a", 0.171, 0.0924, 0.5124], ["C", "4a", 0.2146, 0.0412, 0.4437], ["O", "4a", 0.0187, 0.795, 0.6597], ["O", "4a", 0.2173, 0.053, 0.7981], ["O", "4a", 0.2291, 0.5256, 0.6791], ["N", "4a", 0.0953, 0.6789, 0.8274], ["N", "4a", 0.094, 0.1436, 0.6518], ["N", "4a", 0.1913, 0.8947, 0.1357], ["H", "4a", 0.0034, 0.1627, 0.5249], ["H", "4a", 0.0805, 0.0687, 0.4028], ["H", "4a", 0.1933, 0.5668, 0.4105], ["H", "4a", 0.2691, 0.6577, 0.5326], ["S", "4a", 0.0047, 0.1092, 0.8397]], "relaxed_in": "r²SCAN+rVV10", "starting_structure": "a measured one from the Crystallography Open Database"}, "values": {"sites": {"K": {"Vzz_1e21_V_per_m2": 2.88, "asymmetry": 0.71, "isotope": "39K", "quadrupole_coupling_size_MHz": 4.2, "highest_NQR_line_MHz": 2.27}, "C1": {"Vzz_1e21_V_per_m2": 2.45, "asymmetry": 0.21}, "C2": {"Vzz_1e21_V_per_m2": -1.9, "asymmetry": 0.63}, "C3": {"Vzz_1e21_V_per_m2": 3.13, "asymmetry": 0.1}, "C4": {"Vzz_1e21_V_per_m2": -3.29, "asymmetry": 0.15}, "C5": {"Vzz_1e21_V_per_m2": 2.26, "asymmetry": 0.21}, "C6": {"Vzz_1e21_V_per_m2": 3.28, "asymmetry": 0.18}, "O1": {"Vzz_1e21_V_per_m2": 11.9, "asymmetry": 0.13, "isotope": "17O", "quadrupole_coupling_size_MHz": 7.39, "highest_NQR_line_MHz": 2.21}, "O2": {"Vzz_1e21_V_per_m2": 12.2, "asymmetry": 0.13, "isotope": "17O", "quadrupole_coupling_size_MHz": 7.54, "highest_NQR_line_MHz": 2.25}, "O3": {"Vzz_1e21_V_per_m2": 12.1, "asymmetry": 0.14, "isotope": "17O", "quadrupole_coupling_size_MHz": 7.51, "highest_NQR_line_MHz": 2.24}, "N1": {"Vzz_1e21_V_per_m2": 5.08, "asymmetry": 0.17, "Vzz_axis": "at 89° to its shortest bond (to N)", "isotope": "14N", "quadrupole_coupling_size_MHz": 2.51, "highest_NQR_line_MHz": 1.99}, "N2": {"Vzz_1e21_V_per_m2": 1.62, "asymmetry": 0.38, "Vzz_axis": "at 57° to its shortest bond (to N)", "isotope": "14N", "quadrupole_coupling_size_MHz": 0.8, "highest_NQR_line_MHz": 0.676}, "N3": {"Vzz_1e21_V_per_m2": 10.2, "asymmetry": 0.29, "Vzz_axis": "at 16° to its shortest bond (to N)", "isotope": "14N", "quadrupole_coupling_size_MHz": 5.05, "highest_NQR_line_MHz": 4.16}, "H1": {"Vzz_1e21_V_per_m2": 2.83, "asymmetry": 0.09, "isotope": "2H", "quadrupole_coupling_size_MHz": 0.195, "highest_NQR_line_MHz": 0.151}, "H2": {"Vzz_1e21_V_per_m2": 2.79, "asymmetry": 0.05, "isotope": "2H", "quadrupole_coupling_size_MHz": 0.193, "highest_NQR_line_MHz": 0.147}, "H3": {"Vzz_1e21_V_per_m2": 2.77, "asymmetry": 0.06, "isotope": "2H", "quadrupole_coupling_size_MHz": 0.191, "highest_NQR_line_MHz": 0.146}, "H4": {"Vzz_1e21_V_per_m2": 2.83, "asymmetry": 0.06, "isotope": "2H", "quadrupole_coupling_size_MHz": 0.196, "highest_NQR_line_MHz": 0.15}, "S": {"Vzz_1e21_V_per_m2": -0.35, "asymmetry": 0.49, "isotope": "33S", "quadrupole_coupling_size_MHz": 0.584, "highest_NQR_line_MHz": 0.303}}}, "ground_state": {"method": "r²SCAN+rVV10", "program": "dft", "energy_above_hull_meV_per_atom": 306, "magnetic_order": "none"}, "notes_on_the_results": {"notes": ["By Löwdin's projections, N1's p orbital along the axis of Vzz holds 1.01 electrons, and the two across it 1.24 each on average; N2's p orbital along the axis of Vzz holds 1.15 electrons, and the two across it 1.17 each on average; N3's p orbital along the axis of Vzz holds 0.99 electrons, and the two across it 1.44 each on average. These counts move charge from anions to cations, so they compare only between sites with like neighbours, and to about 0.03 electron. In our tests such counts followed large changes of a gradient, but not always those of about 10%."]}, "run_times": {"this_property": ["r²SCAN+rVV10 single point with electric field gradients (72 atoms, 48 k-points): 42 s on 16 vCPUs (AMD EPYC).", "r²SCAN+rVV10 single point (72 atoms, 48 k-points): 72 s on 16 vCPUs (AMD EPYC).", "Together these used 30 vCPU-minutes."]}}